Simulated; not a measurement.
{"formula": "YIn2Bi", "space_group": "P4/mmm", "property": "plasma frequency and Fermi velocity", "method": {"name": "r²SCAN+rVV10", "program": "The DFT code and BoltzTraP2 26.3.1", "known_error": "In our tests on 28 metals, its plasma frequencies missed the measured ones by 13% in the median and were mostly too high, most of all in the magnets Fe and FeSn, at 1.7 and 2.6 times the measured."}, "notes": ["BoltzTraP2 interpolated the bands from 1200 irreducible k-points. The sums over the Fermi surface are at 300 K, without spin–orbit coupling. The plasma frequency is Drude's, unscreened. All electrons are taken to have one mean free path λ, which isn't calculated. Correlations that make electrons heavier are left out."], "values": {"plasma_frequency_eV": 6.73, "rms_fermi_velocity_1e5_m_per_s": 10.4, "resistivity_times_mean_free_path_1e-16_ohm_m2": 11.9, "lowest_plasma_frequency_eV": 6.51, "highest_plasma_frequency_eV": 7.16, "resistivity_times_mean_free_path_along_best_axis_1e-16_ohm_m2": 11.0, "resistivity_times_mean_free_path_along_worst_axis_1e-16_ohm_m2": 12.5}, "structure": {"cell": {"a": 4.653, "c": 4.849}, "sites": [["Y", "1a", 0, 0, 0], ["In", "2e", 0, 0.5, 0.5], ["Bi", "1c", 0.5, 0.5, 0]], "relaxed_in": "r²SCAN+rVV10", "starting_structure": "a calculated one from the Alexandria database"}, "ground_state": {"method": "r²SCAN+rVV10", "program": "dft", "energy_above_hull_meV_per_atom": 95, "magnetic_order": "none"}, "notes_on_the_results": {"notes": ["The plasma frequency is 6.51 eV in the ab plane and 7.16 along c, with a root mean square of 6.73. On their own k-mesh, these sums have 0.42 states per eV and atom at the Fermi level.", "The resistivity times λ is 12.5 × 10⁻¹⁶ Ω m² in the ab plane and 11.0 along c, with a harmonic mean of 11.9."]}, "run_times": {"this_property": ["r²SCAN+rVV10 single point with band energies, 5 runs (4 atoms, 400 k-points): from 6 s (bands at 80 k-points) to 15 s (bands at 320 k-points) on 4 vCPUs (AMD EPYC), summing to 58 s.", "r²SCAN+rVV10 single point with band energies, 2 runs (4 atoms, 400 k-points): 7 s (bands at 448 k-points) and 10 s (bands at 1,200 k-points) on 16 vCPUs (AMD EPYC).", "BoltzTraP2, band interpolation and Boltzmann transport, 4 runs (4 atoms): from 9 s (4 bands, 80 irreducible k-points) to 20 s (5 bands, 1,200 irreducible k-points) on 4 vCPUs (AMD EPYC), summing to 49 s.", "Together these used 12 vCPU-minutes."]}}